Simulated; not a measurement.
{"material": "Cmcm VB(010) on Fm-3m ThN(100)", "family": "joints between two conductors", "design": {"substrate": "ThN", "film": "VB", "fit": 1}, "method": "One abrupt interface between two stoichiometric slabs in vacuum, at 0 K, with the film strained to the substrate. Indices are on the axes of each space group's standard setting. Each crystal was relaxed beforehand in r²SCAN+rVV10 in VASP. The learned potential PET-MAD ranked its faces and endings, and with D3 chose the arrangement, and but for magnetic metals and some other magnets set the film's thinning and inner displacements and each slab's far face, which DFT holds as they are. r²SCAN+rVV10 in our DFT code (PAW, 480 eV, dipole correction) relaxed up to 6 Å on each side of the interface, and the same atoms of each slab alone, for up to three pairs of endings. The values are those of the pair with the highest work of separation less the cost of its two cuts, which is the potential's less what the bare slabs gain in DFT.", "check_against_measurements": {"summary": "The works were compared with published values for 30 pairs. The 6 pairs of solid elements, whose values rest on estimated surface energies, were 0.27 J/m² off (root mean square), but the 24 of a metal on a carbide, nitride or boride, mostly measured as liquid drops and then raised by 28% (the median by which the solid metals' calculated surface energies exceed their liquids' measured surface tensions), were 1.3 J/m² too high on average, and their differences hardly beat predicting none (1.15 against 1.26 J/m²). The work functions of 41 faces, nearly all of elements, were 0.31 eV off, and 0.11 eV too low on average. Works between other compounds, and the distance, are unchecked. About a fifth of the library was added after this comparison: most of its magnets, ordered alloys and semimetals, every crystal of over 24 atoms, and those with Pr, Nd or a noble gas.", "properties": {"work of separation": {"bar": "missed, with an error in a change of 1.18 J/m², against a bar of 0.45 and 1.44 for predicting no change", "least_change_taken_as_resolved": "1.45 J/m²"}, "contact potential": {"bar": "missed, with an error in a change of 0.41 eV, against a bar of 0.30 and 0.82 for predicting no change", "least_change_taken_as_resolved": "0.45 eV"}}}, "warnings": ["Nothing tests how far the two crystals would react in time, or whether this interface could be grown. Other faces, endings or oxygen contents can give very different values."], "substrate": {"formula": "ThN", "space_group": "Fm-3m", "lattice_lengths_A": [5.16, 5.16, 5.16], "face": "(100)", "cells_in_the_ending": 1, "outer_planes_before_relaxing": "ThN, ThN at 2.6 Å", "on_the_relaxed_bare_face": "each element's outermost atom lies at a depth of 0.0 Å for N and 0.1 Å for Th", "bare_work_function_eV": 2.28}, "film": {"formula": "VB", "space_group": "Cmcm", "lattice_lengths_A": [3.031, 7.999, 2.955], "face": "(010)", "cells_in_the_ending": 1, "outer_planes_before_relaxing": "V, B at 0.7 Å, B at 1.7 Å, V at 2.4 Å", "on_the_relaxed_bare_face": "each element's outermost atom lies at a depth of 0.0 Å for V and 0.7 Å for B", "note": "The lattice lengths are the unstrained crystal's, and the bare levels the strained film's.", "bare_work_function_eV": 4.35}, "fit": "8 cells of VB(010) on 5 of ThN(100), with [10-1] along [01-3], in 66.6 Å² and 146 atoms; the film is strained by −2.4% and −4.8% in the plane and +1.2% along its normal", "values": {"work_of_separation_J_per_m2": 2.57, "shortest_distance_across_A": 2.03, "contact_potential_eV": 2.08}, "standard_errors": {}, "definitions": {"work_of_separation_J_per_m2": "The energy to part the interface into two relaxed slabs, with the film still strained.", "shortest_distance_across_A": "The shortest distance between an atom of the substrate and one of the film.", "contact_potential_eV": "The film's work function less the substrate's, on the bare faces that join."}, "search": ["the learned potential PET-MAD, with D3's dispersion, relaxed 32 placings of 2 pairs of endings, and has a work of separation of 2.94 J/m² for this one", "ThN ends, before relaxing and in one cell of its face, in ThN, ThN at 2.6 Å", "VB ends, before relaxing and in one cell of its face, in V, B at 0.7 Å, B at 1.7 Å, V at 2.4 Å"], "other_endings": ["in the same DFT with VB ending in B, V at 0.7 Å, V at 2.3 Å, B at 3.0 Å, which ranks 0.51 J/m² behind: contact potential +3.05 eV and work of separation 2.40 J/m², with a bare work function of 5.33 eV for VB and B–Th nearest across (its joined cell's furthest atom, of N, moved 0.30 Å)"], "bonding": "shortest distance across 2.03 Å (V–N, the film's atom first); contacts within 1.17 times their covalent radii and 0.7 Å of both atoms' shortest: V–N 7.5 per nm² at 2.03–2.25 Å, V–Th 13.5 per nm² at 2.39–2.96 Å, B–Th 6.0 per nm² at 2.96–2.97 Å", "structure": {"cell_A": [[3.649, 7.298, 0.0], [-7.298, 3.649, 0.0], [0.0, 0.0, 35.84]], "symbols": "Th N Th N Th N Th N Th N Th N Th N Th N Th N Th N Th N Th N Th N Th N Th N Th N Th N Th N Th N Th N Th N Th N Th N Th N Th N V B B V V B B V V B B V V B B V V B B V V B B V V B B V V B B V V B B V V B B V V B B V V B B V V B B V V B B V V B B V V B B V V B B V V B B V V B B V V B B V V B B V V B B V V B B V V B B V", "substrate_atoms": 50, "positions_from_the_learned_potential_A": [[-3.65, 3.65, 6.55], [-1.82, 5.48, 6.61], [-1.82, 5.47, 9.06], [-3.65, 3.65, 8.92], [-3.65, 3.65, 11.57], [-1.82, 5.47, 11.57], [-1.87, 5.53, 14.1], [-3.6, 3.65, 14.03], [-3.52, 3.92, 16.56], [-2.07, 5.92, 16.61], [-3.65, 7.29, 6.55], [-1.82, 9.13, 6.61], [-1.82, 9.12, 9.06], [-3.65, 7.3, 8.92], [-3.65, 7.3, 11.57], [-1.82, 9.12, 11.57], [-1.77, 9.16, 14.1], [-3.65, 7.35, 14.03], [-3.92, 7.43, 16.57], [-1.39, 9.38, 16.61], [-3.65, 10.94, 6.55], [-5.47, 5.48, 6.61], [-5.47, 5.47, 9.06], [-7.29, 3.65, 8.92], [0.0, 0.0, 11.57], [-5.47, 5.47, 11.57], [-5.48, 5.47, 14.06], [-3.64, 10.91, 14.04], [-3.39, 10.81, 16.57], [-5.48, 5.47, 16.63], [0.0, 3.65, 6.55], [1.83, 5.48, 6.61], [1.83, 5.47, 9.06], [0.0, 3.65, 8.92], [0.0, 3.65, 11.57], [1.82, 5.47, 11.57], [1.76, 5.43, 14.11], [-0.04, 3.65, 14.03], [-0.14, 3.38, 16.57], [1.38, 5.22, 16.62], [0.0, 7.29, 6.55], [-1.82, 1.83, 6.61], [-1.82, 1.82, 9.06], [0.0, 7.3, 8.92], [0.0, 7.3, 11.57], [-1.82, 1.82, 11.57], [-1.78, 1.76, 14.1], [-0.0, 7.3, 14.23], [0.0, 7.3, 16.72], [-1.57, 1.38, 16.6], [-1.36, 2.28, 29.29], [-0.45, 4.1, 28.64], [0.01, 2.74, 27.66], [0.92, 4.56, 26.93], [0.01, 2.74, 25.31], [-1.82, 3.65, 24.61], [-1.36, 2.28, 23.61], [-0.45, 4.1, 22.91], [-1.34, 2.3, 21.28], [-0.4, 4.11, 20.56], [0.05, 2.78, 19.5], [1.0, 4.7, 18.8], [0.46, 5.93, 29.29], [1.38, 7.75, 28.64], [1.83, 6.39, 27.66], [-0.91, 0.91, 26.93], [1.83, 6.39, 25.31], [0.01, 7.3, 24.61], [0.46, 5.93, 23.61], [1.38, 7.76, 22.93], [0.47, 5.94, 21.31], [1.41, 7.79, 20.63], [1.87, 6.44, 19.64], [-1.03, 1.01, 18.8], [3.2, 6.84, 29.29], [0.46, 1.37, 28.64], [-6.38, 3.65, 27.66], [-5.47, 5.48, 26.93], [-6.38, 3.65, 25.31], [-0.91, 0.91, 24.61], [3.2, 6.84, 23.61], [0.47, 1.38, 22.89], [3.22, 6.86, 21.28], [0.46, 1.39, 20.46], [-6.41, 3.67, 19.5], [-5.47, 5.48, 18.69], [-5.01, 4.11, 29.29], [-4.1, 5.93, 28.64], [-3.64, 4.56, 27.66], [-2.73, 6.39, 26.93], [-3.64, 4.56, 25.31], [-5.47, 5.47, 24.61], [-5.01, 4.11, 23.61], [-4.11, 5.93, 22.89], [-5.03, 4.12, 21.24], [-4.1, 5.91, 20.46], [-3.69, 4.52, 19.5], [-2.61, 6.29, 18.8], [1.38, 3.19, 29.29], [2.29, 5.02, 28.64], [-4.55, 7.3, 27.66], [-3.64, 9.12, 26.93], [-4.56, 7.3, 25.31], [0.92, 4.56, 24.61], [1.37, 3.19, 23.61], [2.29, 5.02, 22.91], [1.39, 3.18, 21.24], [2.28, 5.01, 20.57], [-4.53, 7.28, 19.5], [-3.64, 9.12, 19.0], [-3.19, 7.76, 29.29], [-2.27, 9.58, 28.64], [-1.82, 8.21, 27.66], [-4.55, 2.74, 26.93], [-1.82, 8.21, 25.31], [-3.64, 9.12, 24.61], [-3.19, 7.76, 23.61], [-2.28, 9.58, 22.91], [-3.21, 7.74, 21.28], [-2.27, 9.59, 20.57], [-1.86, 8.16, 19.64], [-4.63, 2.6, 18.8], [-0.45, 8.67, 29.29], [-3.19, 3.19, 28.64], [-2.73, 1.83, 27.66], [-1.82, 3.65, 26.93], [-2.73, 1.83, 25.31], [-4.56, 2.74, 24.61], [-0.45, 8.67, 23.61], [-3.19, 3.2, 22.91], [-0.46, 8.66, 21.31], [-3.24, 3.19, 20.56], [-2.77, 1.84, 19.64], [-1.82, 3.65, 19.01], [-2.27, 5.02, 29.29], [-1.36, 6.84, 28.64], [-0.91, 5.47, 27.66], [0.01, 7.3, 26.93], [-0.91, 5.48, 25.31], [-2.73, 6.39, 24.61], [-2.27, 5.02, 23.61], [-1.37, 6.84, 22.92], [-2.3, 5.0, 21.28], [-1.4, 6.81, 20.63], [-0.87, 5.46, 19.64], [0.01, 7.3, 19.15]], "relaxed_positions_A": [[-3.65, 3.65, 6.55], [-1.82, 5.48, 6.61], [-1.82, 5.47, 9.06], [-3.65, 3.65, 8.92], [-3.65, 3.65, 11.57], [-1.82, 5.47, 11.57], [-1.85, 5.5, 14.16], [-3.63, 3.61, 14.05], [-3.54, 3.86, 16.63], [-2.0, 5.78, 16.67], [-3.65, 7.29, 6.55], [-1.82, 9.13, 6.61], [-1.82, 9.12, 9.06], [-3.65, 7.3, 8.92], [-3.65, 7.3, 11.57], [-1.82, 9.12, 11.57], [-1.81, 9.15, 14.16], [-3.62, 7.3, 14.06], [-3.85, 7.42, 16.62], [-1.51, 9.29, 16.68], [-3.65, 10.94, 6.55], [-5.47, 5.48, 6.61], [-5.47, 5.47, 9.06], [-7.29, 3.65, 8.92], [0.0, 0.0, 11.57], [-5.47, 5.47, 11.57], [-5.47, 5.47, 14.12], [-3.68, 10.94, 14.06], [-3.45, 10.82, 16.63], [-5.47, 5.47, 16.67], [0.0, 3.65, 6.55], [1.83, 5.48, 6.61], [1.83, 5.47, 9.06], [0.0, 3.65, 8.92], [0.0, 3.65, 11.57], [1.82, 5.47, 11.57], [1.81, 5.45, 14.16], [-0.02, 3.68, 14.05], [-0.11, 3.44, 16.63], [1.51, 5.3, 16.68], [0.0, 7.29, 6.55], [-1.82, 1.83, 6.61], [-1.82, 1.82, 9.06], [0.0, 7.3, 8.92], [0.0, 7.3, 11.57], [-1.82, 1.82, 11.57], [-1.8, 1.8, 14.16], [0.0, 7.3, 14.26], [0.0, 7.3, 16.75], [-1.65, 1.52, 16.67], [-1.36, 2.28, 29.36], [-0.45, 4.1, 28.71], [0.0, 2.74, 27.72], [0.92, 4.56, 27.0], [0.0, 2.74, 25.37], [-1.82, 3.65, 24.67], [-1.36, 2.28, 23.67], [-0.45, 4.1, 22.96], [-1.35, 2.3, 21.32], [-0.4, 4.1, 20.6], [0.05, 2.78, 19.51], [1.01, 4.75, 18.8], [0.46, 5.93, 29.36], [1.37, 7.75, 28.71], [1.83, 6.39, 27.72], [-0.91, 0.91, 27.0], [1.83, 6.39, 25.37], [0.0, 7.3, 24.67], [0.46, 5.93, 23.67], [1.37, 7.76, 22.97], [0.47, 5.93, 21.35], [1.39, 7.78, 20.67], [1.87, 6.44, 19.7], [-1.09, 1.03, 18.79], [3.2, 6.84, 29.36], [0.46, 1.37, 28.71], [-6.38, 3.65, 27.72], [-5.47, 5.47, 27.0], [-6.38, 3.65, 25.37], [-0.91, 0.91, 24.67], [3.2, 6.84, 23.67], [0.46, 1.38, 22.94], [3.21, 6.86, 21.32], [0.45, 1.39, 20.48], [-6.41, 3.67, 19.51], [-5.47, 5.47, 18.7], [-5.01, 4.1, 29.36], [-4.1, 5.93, 28.71], [-3.65, 4.56, 27.72], [-2.73, 6.39, 27.0], [-3.65, 4.56, 25.37], [-5.47, 5.47, 24.67], [-5.01, 4.1, 23.67], [-4.11, 5.92, 22.94], [-5.04, 4.12, 21.27], [-4.09, 5.91, 20.48], [-3.7, 4.51, 19.51], [-2.55, 6.27, 18.79], [1.37, 3.19, 29.36], [2.28, 5.02, 28.71], [-4.56, 7.3, 27.72], [-3.64, 9.12, 27.0], [-4.56, 7.3, 25.37], [0.92, 4.56, 24.67], [1.37, 3.19, 23.67], [2.29, 5.01, 22.96], [1.39, 3.18, 21.27], [2.29, 5.01, 20.6], [-4.53, 7.27, 19.51], [-3.64, 9.12, 19.01], [-3.19, 7.75, 29.36], [-2.28, 9.58, 28.71], [-1.82, 8.21, 27.72], [-4.56, 2.74, 27.0], [-1.82, 8.21, 25.37], [-3.65, 9.12, 24.67], [-3.19, 7.75, 23.67], [-2.28, 9.58, 22.96], [-3.21, 7.74, 21.32], [-2.28, 9.58, 20.6], [-1.87, 8.16, 19.7], [-4.65, 2.54, 18.8], [-0.45, 8.67, 29.36], [-3.19, 3.19, 28.71], [-2.73, 1.82, 27.72], [-1.82, 3.65, 27.0], [-2.73, 1.82, 25.37], [-4.56, 2.74, 24.67], [-0.45, 8.67, 23.67], [-3.19, 3.2, 22.96], [-0.47, 8.66, 21.35], [-3.24, 3.2, 20.6], [-2.77, 1.85, 19.7], [-1.82, 3.65, 19.03], [-2.28, 5.02, 29.36], [-1.36, 6.84, 28.71], [-0.91, 5.47, 27.72], [0.0, 7.3, 27.0], [-0.91, 5.47, 25.37], [-2.73, 6.39, 24.67], [-2.28, 5.02, 23.67], [-1.37, 6.84, 22.98], [-2.29, 5.0, 21.32], [-1.38, 6.81, 20.67], [-0.87, 5.45, 19.7], [0.0, 7.3, 19.14]], "largest_force_eV_per_A": 0.04}, "run_times": ["structure search with the learned potential PET-MAD and D3 (146 atoms): 212 s on 16 vCPUs (AMD EPYC).", "r²SCAN+rVV10 relaxation of a slab in our DFT code, 3 runs (50 to 146 atoms): 249 to 1,691 s each on 16 vCPUs (AMD EPYC, Intel Xeon).", "r²SCAN+rVV10 single point of a slab in our DFT code, 3 runs (50 to 146 atoms): 107 to 997 s each on 16 vCPUs (AMD EPYC).", "r²SCAN+rVV10 relaxation of a slab in our DFT code, 2 runs (96 atoms): 50 to 57 s each on 16 vCPUs (AMD EPYC).", "r²SCAN+rVV10 single point of a slab in our DFT code, 2 runs (96 atoms): 65 to 90 s each on 16 vCPUs (AMD EPYC)."]}